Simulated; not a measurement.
{"formula": "Sr2Pt3AlGe4", "space_group": "P-4m2", "property": "orbital make-up of the electronic states", "method": {"name": "r²SCAN, with Löwdin's projections of the states", "program": "our DFT code", "known_error": "In our tests on 61 crystals, our DFT code and VASP agreed within 0.05 eV on a centre and 1 point on a share nine times in ten, but another choice of orbitals often changes a share by 10 to 60% of itself, and typically moves a centre by 0.1 eV, or by 0.3 for an early metal's d and 0.7 for a metal's p."}, "notes": ["Our DFT code projects the states on free atoms' orbitals, made orthogonal by Löwdin's method, and our own script averages over energy, so counts and shares are approximate.", "A shell's centre is the mean energy of the middle 80% of its filled states, over all its element's atoms, and its marks are the means around their 10% and 90% points. Its count includes its share of the bonds, so a formally empty shell has one too.", "Energies are from the Fermi level, and states are counted down to −12 eV, or −17 for Al 3p, Ge 4s and Ge 4p. A shell may have gaps between its marks, so its centre is a mean and needn't be a level. Weight in a distant band can pull a mark far out, and the centre too.", "Densities of states are of both spins, and are converged to about 5%, except beside narrow peaks and in dips. Those at the Fermi level are averaged over about 0.1 eV, so beside a steep edge they take in its tail.", "The rest of the states lies in shells that aren't named, such as most elements' outer s, or in no orbital, as between the atoms. Most metals' empty p shells aren't projected on, so their neighbours' counts and shares take in part of that weight.", "The empty d shell of Sr is projected on for the shares, and not for the counts.", "The d shell of Sr is wide enough to take in part of the neighbours' states, so its weight at the Fermi level can be too high.", "These states are calculated without spin–orbit coupling, which would split Pt 5d."], "structure": {"cell": {"a": 4.326, "c": 10.573}, "sites": [["Sr", "2g", 0, 0.5, 0.2541], ["Pt", "1a", 0, 0, 0], ["Pt", "2g", 0, 0.5, 0.6211], ["Al", "1b", 0.5, 0.5, 0], ["Ge", "1c", 0.5, 0.5, 0.5], ["Ge", "1d", 0, 0, 0.5], ["Ge", "2g", 0, 0.5, 0.8605]], "relaxed_in": "r²SCAN", "starting_structure": "a calculated one from the Alexandria database"}, "values": {"filled_shells": {"Pt 5d": {"electrons_per_atom": 9.1, "centre_eV": -3.72, "lower_mark_eV": -5.6, "upper_mark_eV": -1.7}, "Al 3p": {"electrons_per_atom": 2.1, "centre_eV": -4.31, "lower_mark_eV": -9.6, "upper_mark_eV": -0.9}, "Ge 4s": {"electrons_per_atom": 1.5, "centre_eV": -8.94, "lower_mark_eV": -11.0, "upper_mark_eV": -2.6}, "Ge 4p": {"electrons_per_atom": 3.0, "centre_eV": -3.49, "lower_mark_eV": -6.5, "upper_mark_eV": -0.6}}, "states_at_the_fermi_level_per_eV_per_atom": 0.36, "mean_states_per_eV_per_atom_in_ranges_from_the_fermi_level": {"−1.5 to 0 eV": 0.47, "−0.3 to 0 eV": 0.39, "0 to 0.3 eV": 0.34, "0 to 1.5 eV": 0.3}, "shares_at_the_fermi_level_percent": {"Ge 4p": 42, "Pt 5d": 22, "Sr 4d": 17, "Ge 4s": 6, "Al 3p": 4, "the rest": 9}, "states_at_the_fermi_level_per_eV_per_atom_of_its_element": {"Sr 4d": 0.31, "Pt 5d": 0.27, "Al 3p": 0.14, "Ge 4s": 0.055, "Ge 4p": 0.38}}, "ground_state": {"method": "r²SCAN", "program": "our DFT code", "energy_above_hull_meV_per_atom": 75, "magnetic_order": "none"}, "notes_on_the_results": {"notes": ["Within 1.5 eV of the Fermi level the density of states, per eV and atom and averaged over about 0.1 eV, is highest (0.55) at −0.80 eV. Within 1.5 eV of the Fermi level it is lowest (0.24) at +0.80 eV."]}, "run_times": {"this_property": ["Our DFT code, r²SCAN single point with density of states, 2 runs (10 atoms, 256 k-points, 1,575-point k-mesh for the density of states): 26 to 27 s each on 16 vCPUs (AMD EPYC).", "Of these, the runs added for the analysis of the shells (methods run: r²SCAN) used 7.2 vCPU-minutes.", "Of these, the runs added for the analysis of the Fermi level (methods run: r²SCAN) used 6.9 vCPU-minutes.", "A calculation may also rest on runs that weren't added for it."]}}